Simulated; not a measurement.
{"formula": "Ti3BiN", "space_group": "Cmcm", "property": "electric field gradients and quadrupole couplings", "method": {"name": "r²SCAN", "program": "dft", "known_error": "In our tests on 74 crystals, 83 quadrupole couplings of various elements lay typically 10% from the measured ones, and within 25% four times in five, though small ones can be far off."}, "notes": ["The gradients are for atoms at rest. Vzz is the tensor's principal value of largest size. A coupling is the size of eQVzz/h, for the isotope's tabulated quadrupole moment Q (Stone, IAEA, INDC(NDS)-0833, 2021, and for Bi arXiv:2503.19488). A site's number counts its element's sites in the structure's order. The gradients are calculated with harder PAW data than usual, which can change the gradients at elements other than Bi by about a tenth.", "Spin–orbit coupling is left out, which can move the gradients at and beside Bi. In our tests it moved some heavy elements' by next to nothing, and Bi's in Bi₂Se₃ by over half."], "caution": "Some of these results are doubtful; see the notes after them.", "structure": {"cell": {"a": 3.218, "b": 12.563, "c": 7.921}, "sites": [["Ti", "4c", 0, 0.0434, 0.25], ["Ti", "8f", 0, 0.3994, 0.0621], ["Bi", "4c", 0, 0.7374, 0.25], ["N", "4a", 0, 0, 0]], "relaxed_in": "r²SCAN", "starting_structure": "a calculated one from the Open Quantum Materials Database"}, "values": {"sites": {"Ti1": {"Vzz_1e21_V_per_m2": -6.82, "asymmetry": 0.57, "isotope": "49Ti", "quadrupole_coupling_size_MHz": 40.7, "highest_NQR_line_MHz": 8.43}, "Ti2": {"Vzz_1e21_V_per_m2": 2.15, "asymmetry": 0.07, "isotope": "49Ti", "quadrupole_coupling_size_MHz": 12.8, "highest_NQR_line_MHz": 2.75}, "Bi": {"Vzz_1e21_V_per_m2": 50.6, "asymmetry": 0.13, "Vzz_axis": "along a (towards a neighbouring Bi)", "isotope": "209Bi", "quadrupole_coupling_size_MHz": 516, "highest_NQR_line_MHz": 85.9}, "N": {"Vzz_1e21_V_per_m2": -1.3, "asymmetry": 0.1, "isotope": "14N", "quadrupole_coupling_size_MHz": 0.641, "highest_NQR_line_MHz": 0.496}}}, "ground_state": {"method": "r²SCAN", "program": "dft", "energy_above_hull_meV_per_atom": 51, "magnetic_order": "none"}, "notes_on_the_results": {"notes": ["By Löwdin's projections, Bi's p orbital along the axis of Vzz holds 1.09 electrons, and the two across it 1.37 each on average. These counts move charge from anions to cations, so they compare only between sites with like neighbours, and to about 0.03 electron. In our tests such counts followed large changes of a gradient, but not always those of about 10%.", "At Ti1, Ti2 and N, a coarser mesh of k-points may change the gradient by up to a quarter, or by 0.04 × 10²¹ V/m² where it is small."]}, "run_times": {"this_property": ["r²SCAN single point with electric field gradients, 2 runs (10 atoms, 800 eV cutoff): 32 s (1,176 k-points) and 65 s (2,560 k-points) on 16 vCPUs (AMD EPYC).", "r²SCAN single point (10 atoms, 600 k-points): 36 s on 4 vCPUs (AMD EPYC).", "Together these used 28 vCPU-minutes."]}}